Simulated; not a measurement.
{"formula": "Cs2PoI6", "space_group": "Fm-3m", "property": "spin–orbit splittings at the band edges", "method": {"name": "r²SCAN with spin–orbit coupling", "program": "dft", "known_error": "In our tests on 11 semiconductors with no atom heavier than tellurium, r²SCAN's split-off energies were typically 5% under the measured ones (in Carrier and Wei, arXiv:cond-mat/0403409), while its gaps are usually too narrow, and its spin splittings have had only one test against measurement (Sakano et al., arXiv:1205.3005)."}, "notes": ["The bands, and so the gap, were made self-consistent with spin–orbit coupling, with no atom moved.", "The crystal has an inversion, which with time reversal keeps every level twofold, so no band's spins are split.", "The remaining notes are on the crystal's structure and ground state.", "Nearly all the compounds of Po from which the hull is built are copies of like elements' compounds, so a missing competing phase is likelier than usual.", "Without spin–orbit coupling, the gap in r²SCAN+rVV10 of a compound of Pb, Bi or Po can be far wider than the real one, as it is in PbTe and Bi₂Te₃.", "With spin–orbit coupling a gap in r²SCAN+rVV10 is usually too narrow, so it needn't be nearer the real one than the gap without."], "caution": "Some of these results are doubtful; see the notes after them.", "values": {"r²SCAN_gap_without_the_coupling_eV": 1.71, "r²SCAN_gap_with_the_coupling_eV": 1.12, "valence_top_at": "Γ", "conduction_bottom_at": "L", "valence_spin_splitting_meV": 0, "valence_spin_splitting_coefficient_α_eV_Å": 0, "conduction_spin_splitting_meV": 0, "conduction_spin_splitting_coefficient_α_eV_Å": 0}, "structure": {"cell": {"a": 11.786}, "sites": [["Cs", "8c", 0.25, 0.25, 0.25], ["Po", "4a", 0, 0, 0], ["I", "24e", 0.2542, 0, 0]], "relaxed_in": "r²SCAN+rVV10", "starting_structure": "a calculated one from the Materials Cloud three-dimensional crystals database, as copied in the data set Massive Atomic Diversity"}, "ground_state": {"method": "r²SCAN+rVV10", "program": "dft", "energy_above_hull_meV_per_atom": 0, "magnetic_order": "none"}, "notes_on_the_results": {"notes": ["Without the coupling, the valence edge at Γ is a threefold level. With it, the second pair of levels there lies under 1 meV lower than the first, and the third 491 meV lower. The closest fit to one threefold level has a split-off energy of 491 meV. That doesn't count as a value, since without the coupling another level lies 612 meV lower, and the coupling here may be strong enough to mingle the two.", "Without the coupling, the conduction edge at L has three levels within 1.41 eV. With it, the second pair of levels there lies 1.66 eV higher than the first, and the third 2.29 eV higher. The closest fit to one threefold level has a split-off energy of 1.48 eV. That doesn't count as a value, since levels so far apart may be unrelated, and fit by chance."]}, "run_times": {"this_property": ["r²SCAN single point, 2 runs (9 atoms): 5 s (3×3×3 k-mesh) and 8 s (5×5×5 k-mesh) on 4 vCPUs (AMD EPYC).", "r²SCAN single point with band energies, 2 runs (9 atoms, 3×3×3 k-mesh): 9 s (bands at 13 k-points) and 16 s (bands at 22 k-points) on 4 vCPUs (AMD EPYC).", "r²SCAN+SOC single point with band energies (9 atoms, 3×3×3 k-mesh, with a search for the band edges over many further k-points): 78 s on 16 vCPUs (AMD EPYC).", "Together these used 23 vCPU-minutes."]}}